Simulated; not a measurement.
{"series": "Binding of C₂H₇NO, to give M(II) with 2 × ethanolamine, at a net charge of +2", "what_changes": "the element M", "about": "These values are gathered from the members' own records, and the series may have further members that aren't given here. A pair of members is compared in the methods that have both. The methods disagree on it if two put it in opposite orders, each by more than any stated margin, and it's otherwise too close to tell if one is within that margin. Signs are counted likewise. A percentage is null where the mean size is within the margin. Agreement between methods doesn't show that they're right.", "quantities": [{"quantity": "log₁₀ K of binding, with 12 outer waters", "methods_and_checks": ["Single points in def2-TZVPD and SMD water, with any CCSD(T) in a local approximation (DLPNO) and near its basis limit, on B3LYP-D4's structures and vibrations of the lowest forms that a learned potential proposed, at 25 °C. Any CCSD(T) has ωB97M-V's outer waters. All methods share their arrangements, which scatter by about 6 kJ/mol a solute, so small differences between members may be chance. Against 553 binding constants that were measured, or follow from measured constants, ωB97M-V's values with 12 outer waters were 2.5 powers of ten off on average (50% of their mean size), with a mean error of +1.8. The other methods' average misses were: PBE0-D3(BJ) 3.3, r²SCAN-D4 2.9, CCSD(T) 2.5 (on 131). Between like-charged cases that differ only in the ion or the ligand, the 2741 changes were off by 67% of their measured mean size, and 92% of the 1754 of a power of ten or more had the right sign. Within one oxidation state, the 2708 changes were off by 67% of their measured mean size, and 92% of the 1736 of a power of ten or more had the right sign. The check of ωB97M-V, whose marks were 2 powers of ten, 50% and 85%, was missed."], "members": [{"member": "Mn", "note": "[Mn(C₂H₇NO)(H₂O)₄]²⁺ + C₂H₇NO ⇌ [Mn(C₂H₇NO)₂(H₂O)₂]²⁺ + 2 H₂O. Its record lists a doubt.", "ωB97M-V": 3.4, "PBE0-D3(BJ)": 3.5, "r²SCAN-D4": 2.3}, {"member": "Fe", "note": "[Fe(C₂H₇NO)(H₂O)₄]²⁺ + C₂H₇NO ⇌ [Fe(C₂H₇NO)₂(H₂O)₂]²⁺ + 2 H₂O.", "ωB97M-V": 0.9, "PBE0-D3(BJ)": 0.9, "r²SCAN-D4": 0.0}, {"member": "Co", "note": "[Co(C₂H₇NO)(H₂O)₄]²⁺ + C₂H₇NO ⇌ [Co(C₂H₇NO)₂(H₂O)₂]²⁺ + 2 H₂O.", "ωB97M-V": 5.2, "PBE0-D3(BJ)": 6.1, "r²SCAN-D4": 5.3}, {"member": "Ni", "note": "[Ni(C₂H₇NO)(H₂O)₄]²⁺ + C₂H₇NO ⇌ [Ni(C₂H₇NO)₂(H₂O)₂]²⁺ + 2 H₂O.", "ωB97M-V": 3.4, "PBE0-D3(BJ)": 3.6, "r²SCAN-D4": 3.3}, {"member": "Cu", "note": "[Cu(C₂H₇NO)(H₂O)₄]²⁺ + C₂H₇NO ⇌ [Cu(C₂H₇NO)₂(H₂O)₂]²⁺ + 2 H₂O.", "ωB97M-V": 6.6, "PBE0-D3(BJ)": 6.6, "r²SCAN-D4": 6.1}, {"member": "Zn", "note": "[Zn(C₂H₇NO)(H₂O)₄]²⁺ + C₂H₇NO ⇌ [Zn(C₂H₇NO)₂(H₂O)₂]²⁺ + 2 H₂O.", "ωB97M-V": 3.4, "PBE0-D3(BJ)": 3.7, "r²SCAN-D4": 1.9, "CCSD(T)": 3.8}, {"member": "Ru", "note": "[Ru(C₂H₇NO)(H₂O)₄]²⁺ + C₂H₇NO ⇌ [Ru(C₂H₇NO)₂(H₂O)₂]²⁺ + 2 H₂O.", "ωB97M-V": 10.0, "PBE0-D3(BJ)": 10.4, "r²SCAN-D4": 10.5, "CCSD(T)": 11.3}, {"member": "Pd", "note": "[Pd(C₂H₇NO)(H₂O)₂]²⁺ + C₂H₇NO ⇌ [Pd(C₂H₇NO)₂]²⁺ + 2 H₂O.", "ωB97M-V": 11.2, "PBE0-D3(BJ)": 11.7, "r²SCAN-D4": 10.4, "CCSD(T)": 13.0}, {"member": "Cd", "note": "[Cd(C₂H₇NO)(H₂O)₄]²⁺ + C₂H₇NO ⇌ [Cd(C₂H₇NO)₂(H₂O)₂]²⁺ + 2 H₂O.", "ωB97M-V": 3.1, "PBE0-D3(BJ)": 3.5, "r²SCAN-D4": 2.4, "CCSD(T)": 3.7}, {"member": "Sn", "note": "[Sn(C₂H₈NO)(OH)(H₂O)₂]²⁺ + C₂H₇NO ⇌ [Sn(C₂H₈NO)₂(OH)₂]²⁺ + H₂O.", "ωB97M-V": 0.6, "PBE0-D3(BJ)": 0.9, "r²SCAN-D4": 1.5}, {"member": "Pt", "note": "[Pt(C₂H₇NO)(H₂O)₂]²⁺ + C₂H₇NO ⇌ [Pt(C₂H₇NO)₂]²⁺ + 2 H₂O.", "ωB97M-V": 11.9, "PBE0-D3(BJ)": 12.0, "r²SCAN-D4": 10.4, "CCSD(T)": 14.1}, {"member": "Hg", "note": "[Hg(C₂H₇NO)(H₂O)₃]²⁺ + C₂H₇NO ⇌ [Hg(C₂H₇NO)₂]²⁺ + 3 H₂O.", "ωB97M-V": 8.8, "PBE0-D3(BJ)": 10.4, "r²SCAN-D4": 8.7, "CCSD(T)": 12.3}, {"member": "Pb", "note": "[Pb(C₂H₇NO)(H₂O)₃]²⁺ + C₂H₇NO ⇌ [Pb(C₂H₇NO)₂(H₂O)₂]²⁺ + H₂O. Its record lists a doubt.", "ωB97M-V": 2.9, "PBE0-D3(BJ)": 2.8, "r²SCAN-D4": 2.7}], "agreement": {"margin": 0.5, "all methods": {"on_each_member's_sign": {"agree": 12, "disagree": 0, "too_close_to_tell": 1}, "on_each_pair's_order": {"agree": 61, "disagree": 2, "too_close_to_tell": 15}}, "PBE0-D3(BJ) against ωB97M-V": {"on_each_member's_sign": {"agree": 13, "disagree": 0}, "on_each_pair's_order": {"agree": 64, "disagree": 0, "too_close_to_tell": 14}, "mean_difference": 0.362, "mean_absolute_difference_as_percent_of_the_mean_size": 6.9, "mean_absolute_difference_in_changes_between_members_as_percent_of_their_mean_size": 10.6}, "r²SCAN-D4 against ωB97M-V": {"on_each_member's_sign": {"agree": 12, "disagree": 0, "too_close_to_tell": 1}, "on_each_pair's_order": {"agree": 63, "disagree": 0, "too_close_to_tell": 15}, "mean_difference": -0.454, "mean_absolute_difference_as_percent_of_the_mean_size": 12.5, "mean_absolute_difference_in_changes_between_members_as_percent_of_their_mean_size": 19.4}, "CCSD(T) against ωB97M-V": {"on_each_member's_sign": {"agree": 6, "disagree": 0}, "on_each_pair's_order": {"agree": 13, "disagree": 1, "too_close_to_tell": 1}, "mean_difference": 1.63, "mean_absolute_difference_as_percent_of_the_mean_size": 20.2, "mean_absolute_difference_in_changes_between_members_as_percent_of_their_mean_size": 30.3}}}, {"quantity": "log₁₀ K of binding, with no outer waters", "methods_and_checks": ["Single points in def2-TZVPD and SMD water, with any CCSD(T) in a local approximation (DLPNO) and near its basis limit, on B3LYP-D4's structures and vibrations of the lowest forms that a learned potential proposed, at 25 °C. Each species' form was chosen by ωB97M-V, allowing for outer waters, and so needn't be its lowest without them, or in another method. Against 553 binding constants that were measured, or follow from measured constants, ωB97M-V's values with no outer waters were 9.3 powers of ten off on average (185% of their mean size), with a mean error of +9.3. The other methods' average misses were: PBE0-D3(BJ) 10.0, r²SCAN-D4 10.1, LC-ωPBE-D3(BJ) 10.4, CCSD(T) 9.1 (on 188). Between like-charged cases that differ only in the ion or the ligand, the 2741 changes were off by 121% of their measured mean size, and 93% of the 1754 of a power of ten or more had the right sign. Within one oxidation state, the 2708 changes were off by 120% of their measured mean size, and 93% of the 1736 of a power of ten or more had the right sign. The check of ωB97M-V, whose marks were 2 powers of ten, 50% and 85%, was missed."], "members": [{"member": "Mn", "note": "[Mn(C₂H₇NO)(H₂O)₄]²⁺ + C₂H₇NO ⇌ [Mn(C₂H₇NO)₂(H₂O)₂]²⁺ + 2 H₂O. Its record lists a doubt.", "ωB97M-V": 4.1, "PBE0-D3(BJ)": 4.6, "r²SCAN-D4": 3.9, "LC-ωPBE-D3(BJ)": 5.5}, {"member": "Fe", "note": "[Fe(C₂H₇NO)(H₂O)₄]²⁺ + C₂H₇NO ⇌ [Fe(C₂H₇NO)₂(H₂O)₂]²⁺ + 2 H₂O.", "ωB97M-V": 4.8, "PBE0-D3(BJ)": 5.2, "r²SCAN-D4": 4.6, "LC-ωPBE-D3(BJ)": 6.2}, {"member": "Co", "note": "[Co(C₂H₇NO)(H₂O)₄]²⁺ + C₂H₇NO ⇌ [Co(C₂H₇NO)₂(H₂O)₂]²⁺ + 2 H₂O.", "ωB97M-V": 5.8, "PBE0-D3(BJ)": 6.3, "r²SCAN-D4": 5.9, "LC-ωPBE-D3(BJ)": 7.4}, {"member": "Ni", "note": "[Ni(C₂H₇NO)(H₂O)₄]²⁺ + C₂H₇NO ⇌ [Ni(C₂H₇NO)₂(H₂O)₂]²⁺ + 2 H₂O.", "ωB97M-V": 6.3, "PBE0-D3(BJ)": 6.7, "r²SCAN-D4": 6.3, "LC-ωPBE-D3(BJ)": 7.9}, {"member": "Cu", "note": "[Cu(C₂H₇NO)(H₂O)₄]²⁺ + C₂H₇NO ⇌ [Cu(C₂H₇NO)₂(H₂O)₂]²⁺ + 2 H₂O.", "ωB97M-V": 8.2, "PBE0-D3(BJ)": 8.8, "r²SCAN-D4": 8.6, "LC-ωPBE-D3(BJ)": 10.0}, {"member": "Zn", "note": "[Zn(C₂H₇NO)(H₂O)₄]²⁺ + C₂H₇NO ⇌ [Zn(C₂H₇NO)₂(H₂O)₂]²⁺ + 2 H₂O.", "ωB97M-V": 5.8, "PBE0-D3(BJ)": 6.3, "r²SCAN-D4": 5.5, "LC-ωPBE-D3(BJ)": 7.4, "CCSD(T)": 6.3}, {"member": "Ru", "note": "[Ru(C₂H₇NO)(H₂O)₄]²⁺ + C₂H₇NO ⇌ [Ru(C₂H₇NO)₂(H₂O)₂]²⁺ + 2 H₂O.", "ωB97M-V": 11.4, "PBE0-D3(BJ)": 11.9, "r²SCAN-D4": 12.5, "LC-ωPBE-D3(BJ)": 12.1, "CCSD(T)": 12.7}, {"member": "Pd", "note": "[Pd(C₂H₇NO)(H₂O)₂]²⁺ + C₂H₇NO ⇌ [Pd(C₂H₇NO)₂]²⁺ + 2 H₂O.", "ωB97M-V": 14.6, "PBE0-D3(BJ)": 15.8, "r²SCAN-D4": 15.6, "LC-ωPBE-D3(BJ)": 16.1, "CCSD(T)": 16.5}, {"member": "Cd", "note": "[Cd(C₂H₇NO)(H₂O)₄]²⁺ + C₂H₇NO ⇌ [Cd(C₂H₇NO)₂(H₂O)₂]²⁺ + 2 H₂O.", "ωB97M-V": 5.6, "PBE0-D3(BJ)": 6.3, "r²SCAN-D4": 5.4, "LC-ωPBE-D3(BJ)": 7.0, "CCSD(T)": 6.3}, {"member": "Sn", "note": "[Sn(C₂H₈NO)(OH)(H₂O)₃]²⁺ + C₂H₇NO ⇌ [Sn(C₂H₈NO)₂(OH)₂]²⁺ + 2 H₂O.", "ωB97M-V": 6.5, "PBE0-D3(BJ)": 7.6, "r²SCAN-D4": 7.7, "LC-ωPBE-D3(BJ)": 8.6, "CCSD(T)": 7.8}, {"member": "Pt", "note": "[Pt(C₂H₇NO)(H₂O)₂]²⁺ + C₂H₇NO ⇌ [Pt(C₂H₇NO)₂]²⁺ + 2 H₂O.", "ωB97M-V": 16.9, "PBE0-D3(BJ)": 18.1, "r²SCAN-D4": 17.7, "LC-ωPBE-D3(BJ)": 18.4, "CCSD(T)": 19.0}, {"member": "Hg", "note": "[Hg(C₂H₇NO)(H₂O)₃]²⁺ + C₂H₇NO ⇌ [Hg(C₂H₇NO)₂]²⁺ + 3 H₂O.", "ωB97M-V": 14.6, "PBE0-D3(BJ)": 16.8, "r²SCAN-D4": 15.5, "LC-ωPBE-D3(BJ)": 17.2, "CCSD(T)": 18.1}, {"member": "Pb", "note": "[Pb(C₂H₇NO)(H₂O)₄]²⁺ + C₂H₇NO ⇌ [Pb(C₂H₇NO)₂(H₂O)]²⁺ + 3 H₂O. Its record lists a doubt.", "ωB97M-V": 5.1, "PBE0-D3(BJ)": 6.0, "r²SCAN-D4": 4.8, "LC-ωPBE-D3(BJ)": 7.1, "CCSD(T)": 6.5}], "agreement": {"margin": 0.5, "all methods": {"on_each_member's_sign": {"agree": 13, "disagree": 0}, "on_each_pair's_order": {"agree": 66, "disagree": 0, "too_close_to_tell": 12}}, "PBE0-D3(BJ) against ωB97M-V": {"on_each_member's_sign": {"agree": 13, "disagree": 0}, "on_each_pair's_order": {"agree": 66, "disagree": 0, "too_close_to_tell": 12}, "mean_difference": 0.823, "mean_absolute_difference_as_percent_of_the_mean_size": 9.8, "mean_absolute_difference_in_changes_between_members_as_percent_of_their_mean_size": 10.9}, "r²SCAN-D4 against ωB97M-V": {"on_each_member's_sign": {"agree": 13, "disagree": 0}, "on_each_pair's_order": {"agree": 69, "disagree": 0, "too_close_to_tell": 9}, "mean_difference": 0.331, "mean_absolute_difference_as_percent_of_the_mean_size": 6.1, "mean_absolute_difference_in_changes_between_members_as_percent_of_their_mean_size": 14.2}, "LC-ωPBE-D3(BJ) against ωB97M-V": {"on_each_member's_sign": {"agree": 13, "disagree": 0}, "on_each_pair's_order": {"agree": 67, "disagree": 0, "too_close_to_tell": 11}, "mean_difference": 1.63, "mean_absolute_difference_as_percent_of_the_mean_size": 19.3, "mean_absolute_difference_in_changes_between_members_as_percent_of_their_mean_size": 10.1}, "CCSD(T) against ωB97M-V": {"on_each_member's_sign": {"agree": 8, "disagree": 0}, "on_each_pair's_order": {"agree": 24, "disagree": 0, "too_close_to_tell": 4}, "mean_difference": 1.59, "mean_absolute_difference_as_percent_of_the_mean_size": 15.8, "mean_absolute_difference_in_changes_between_members_as_percent_of_their_mean_size": 18.8}}}, {"quantity": "the product's shortest bond from the centre to that ligand, in Å", "methods_and_checks": ["B3LYP-D4 in C-PCM water, with no outer waters. Each species' form was chosen by ωB97M-V, allowing for outer waters, and so needn't be its lowest without them, or in another method."], "members": [{"member": "Mn", "note": "In [Mn(C₂H₇NO)₂(H₂O)₂]²⁺.", "B3LYP-D4": 2.235}, {"member": "Fe", "note": "In [Fe(C₂H₇NO)₂(H₂O)₂]²⁺.", "B3LYP-D4": 2.168}, {"member": "Co", "note": "In [Co(C₂H₇NO)₂(H₂O)₂]²⁺.", "B3LYP-D4": 2.123}, {"member": "Ni", "note": "In [Ni(C₂H₇NO)₂(H₂O)₂]²⁺.", "B3LYP-D4": 2.076}, {"member": "Cu", "note": "In [Cu(C₂H₇NO)₂(H₂O)₂]²⁺.", "B3LYP-D4": 1.994}, {"member": "Zn", "note": "In [Zn(C₂H₇NO)₂(H₂O)₂]²⁺.", "B3LYP-D4": 2.1}, {"member": "Ru", "note": "In [Ru(C₂H₇NO)₂(H₂O)₂]²⁺.", "B3LYP-D4": 2.09}, {"member": "Pd", "note": "In [Pd(C₂H₇NO)₂]²⁺.", "B3LYP-D4": 2.026}, {"member": "Cd", "note": "In [Cd(C₂H₇NO)₂(H₂O)₂]²⁺.", "B3LYP-D4": 2.271}, {"member": "Sn", "note": "In [Sn(C₂H₈NO)₂(OH)₂]²⁺.", "B3LYP-D4": 2.576}, {"member": "Pt", "note": "In [Pt(C₂H₇NO)₂]²⁺.", "B3LYP-D4": 2.031}, {"member": "Hg", "note": "In [Hg(C₂H₇NO)₂]²⁺.", "B3LYP-D4": 2.117}, {"member": "Pb", "note": "In [Pb(C₂H₇NO)₂(H₂O)]²⁺.", "B3LYP-D4": 2.476}]}]}